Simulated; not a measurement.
{"formula": "CaIrO3", "space_group": "Cmcm", "property": "barrier to an atom's migration", "of": {"atom": "Ca", "mechanism": "interstitial", "path": "the easiest"}, "method": {"name": "r²SCAN in a supercell, on paths from nudged elastic bands in the learned potential PET-OMat", "program": "The DFT code, with UPET 0.3.1 and ASE 3.30 for the paths", "known_error": ""}, "notes": ["The barrier is the least energy, above the lowest form of one isolated interstitial, at which the hops that were found join into an endless path. The energy to make the interstitial, its binding to other defects, and zero-point motion are left out.", "The potential's own figures, the hops' lengths and the size corrections come from structures that the learned potential PET-OMat relaxed and DFT didn't. The potential was trained on PBE.", "Each energy has its own size correction, for the strain between the defect and its periodic copies, which the potential finds in a cell of 300 atoms.", "The search follows a limited number of forms and hops, and can miss a lower path.", "Fixed settings of the search for hops, unless a run says otherwise: BFGS relaxes the defect's forms to 0.015 eV/Å or for 150 steps, whichever comes first. Each hop is first relaxed halfway along, in up to 5 of the roomiest ways past the atoms in between. Only hops that may bear on a barrier, and a few more, get a band, by one of those ways. Another way gets one only if its middle lies below that band's top, so a lower way can be missed. A band starts with 5 to 9 images between its ends, and has springs of 1 eV/Å² and the improved tangent. FIRE moves it to 0.3 eV/Å or for 25 steps, and then, with its top image climbing and looser limits for the others, to 0.04 eV/Å or for 80 steps. A band that passes a resting place is split there. A top image that hasn't settled is then moved on its own, by BFGS. A hop is given up if its ends relax to other places, if over 0.12 eV/Å is left on its top image, or if an atom jumps over 2.2 Å between images. In a larger cell BFGS relaxes each form and saddle to 0.01 eV/Å or for 110 steps, with a saddle kept from moving along its unstable mode, or along its band if none is found. It counts as lost there if its fastest atom's distance to one of its 4 nearest neighbours changes by over 0.3 Å. Any band still running 120 minutes into the search is stopped, and so is any relaxation at 180 minutes.", "Fixed settings of the denser bands in PET-OMat: up to 12 hops that still have no saddle, and may decide the easiest path or the barrier that was asked for, get such bands from two starts, and keep the lower. Those have 7 to 35 images between their ends, whatever number the run has set, and springs of 5 eV/Å². FIRE moves them whole for up to 250 steps, and only then do their top images climb, by BFGS. They are given up 220 minutes into the search, and in this potential the search's other two limits on time are 180 minutes longer than usual.", "Fixed settings of DFT's correction of a hop: it takes up to 10 quasi-Newton steps, which start from the potential's force constants and move no atom over 0.2 Å. They end once the next is predicted to change the energy by under 0.02 eV, or 0.06 after the last that is allowed, and that change is added. A saddle whose first forces reach 0.15 eV/Å (rms) is also tested by a step off it, if any step is left.", "The values leave out spin–orbit coupling.", "The remaining notes are on the crystal's structure and ground state.", "Without a U, r²SCAN can turn an insulating oxide or halide with moments into a metal.", "The magnetic orders were compared without spin–orbit coupling, which is strong on Ir, and can change which is lowest.", "r²SCAN can give a metal moments that are too large, or that the real one lacks, and can choose the wrong order."], "caution": "Some of these results are doubtful; see the notes after them.", "structure": {"cell": {"a": 3.17, "b": 9.778, "c": 7.288}, "sites": [["Ca", "4c", 0, 0.2483, 0.25], ["Ir", "4a", 0, 0, 0], ["O", "4c", 0, 0.9217, 0.25], ["O", "8f", 0, 0.3745, 0.5506]], "relaxed_in": "r²SCAN", "starting_structure": "a measured one from the Crystallography Open Database"}, "values": {"barrier_eV": 1.07, "path_crosses_the_crystal": "in the ac plane", "hops_calculated_in_DFT": [{"between": "form B and form B", "atoms_move_by_Å": [2.03, 1.2, 1.2], "saddle_above_the_lowest_form_eV": 1.07}], "neighbours_of_the_atom_that_moves_farthest": {"at_the_limiting_saddle": "2 O at 2.02 Å, 4 more O at 2.39 to 2.61 Å and 2 Ir at 2.69 Å", "nearest_other_atom_there": "Ca at 2.63 Å", "nearest_O_there_had_they_not_moved": "1.50 Å"}, "size_correction_in_the_barrier_eV": -0.04, "by_the_learned_potential_alone": {"barrier_eV": 1.17, "energies_along_the_limiting_hop_without_size_correction_eV": [0.18, 0.33, 0.79, 1.21, 0.85, 0.36, 0.18], "limiting_hop_bows_by_Å": 0.0}}, "ground_state": {"method": "r²SCAN", "program": "dft", "energy_above_hull_meV_per_atom": 0, "magnetic_order": "antiferromagnetic", "kind_of_order_is_decided_in_this_method": false}, "notes_on_the_results": {"notes": ["The supercell has 100 atoms and repeats every 9.3 Å, with the crystal's lattice held. The interstitial is neutral, since the crystal comes out as a metal. If the real one has a gap, its interstitial may be charged, and have another barrier.", "As the potential relaxes it, without DFT, the interstitial can rest in several forms. Form A is at (0.00, 0.49, 0.25), with 4 O at 2.06 to 2.14 Å, 2 more O at 2.44 Å, 4 Ir at 2.56 Å and 3 Ca at 2.70 to 3.05 Å. Form B, which is 0.23 eV higher, is a pair of Ca atoms 2.40 Å apart, in place of one on a site of Ca.", "The search found no way from form A onto the endless path that is as low as the path itself, whose forms lie about 0.2 eV or more above that one. That difference is part of the barrier, which therefore suits interstitials that have had time to settle among their forms. One that is already on the path moves more easily.", "The supercell's net moment is 1.6 μB with the interstitial at rest, and 0.3 at the saddle. Each was started from one pattern of spins, and other states of the spins or orbitals, which weren't searched, could shift the barrier.", "On the potential's interstitial and saddle, r²SCAN found forces of 0.11 eV/Å (rms). Relaxing them in r²SCAN moved atoms by up to 0.03 Å. That took 1 step for the interstitial and 1 step for the saddle.", "Of 21 candidate hops, the potential has a finished band for 16. The search dropped 4 of the 21 beforehand, for lying over about 5 eV halfway or for sliding to another resting place. With no correction for the cell's size, it has the limiting hop's top at 1.21 eV. The lowest hops that this calculation left to the potential are one from form A to form B, in which 2 atoms move together, by 2.56 and 1.20 Å, with its top at 1.68 eV; one from form A to form A, in which 2 atoms move together, by 2.95 and 2.40 Å, at 2.01 eV. Those with no finished band include one from form B to form B, in which 3 atoms move, by 3.17, 1.20 and 1.20 Å, whose roughly relaxed middle lies at 2.34 eV.", "Joining hops into one network in all three directions takes 2.06 eV, by a calculation that rests partly on structures which only the potential relaxed.", "To the potential this lattice is squeezed, with a mean pressure of 5.3 GPa, which can shift its own values. PET-OMat takes no spins as input, and learned mostly from parallel ones.", "In the supercell the potential has 1.21 eV for the saddle that limits its own easiest path, and on the same structures, with no atom moved, a second potential, MACE-MPA-0, has 0.75 eV.", "The remaining notes are on the crystal's structure and ground state.", "Learned potentials relaxed some other structures of this formula and put them higher, and DFT didn't calculate them, so one may still be lower.", "The magnetic order is undecided, since the lowest states are too close to rank with confidence.", "Spin–orbit coupling takes the ground state's density of states at the Fermi level from 0.24 to 0.34 per eV per atom."]}, "run_times": {"this_property": ["The learned potential PET-OMat, relaxations and nudged elastic bands for an interstitial's hops, then single points of the smaller cell in MACE-MPA-0 (101 atoms, at least 16 paths, minima and saddles relaxed again with 301 atoms): 1.9 h on 16 vCPUs (Intel Xeon).", "The learned potential PET-OMat, finite-difference Hessian to precondition DFT's steps, 2 runs (101 atoms): 83 s each on 4 vCPUs (AMD EPYC).", "r²SCAN single point, 2 runs (101 atoms, 48 k-points, spin-polarised): 4.8 to 6.7 min each on 16 vCPUs (AMD EPYC).", "r²SCAN single point, 2 runs (101 atoms, 48 k-points, spin-polarised): 3.0 to 5.8 min each on 16 vCPUs (AMD EPYC).", "Together these used 36 vCPU-hours."]}}